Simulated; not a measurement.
{"formula": "Mg2Rh2Ga3", "space_group": "C2/m", "property": "Bader charges", "method": {"name": "r²SCAN, with Bader's analysis of the density", "program": "our DFT code", "known_error": "In our tests on over 100 crystals, our DFT code's and VASP's mean charges of an element differed by 0.01 e in the median, and by about 0.3 e at most, in perchlorates, where our DFT code's match a calculation with all the electrons."}, "notes": ["Sites are numbered by element in the order of the structure's list, and are given only where an element's atoms differ by 0.05 e or more.", "A Bader charge is not an oxidation state: in a salt it's usually smaller, and in an alloy it also counts how the atoms share the space.", "Our own script averages the atoms' charges, and gives any maximum of the density on a bond between two like atoms of a non-metal or metalloid to those atoms.", "Electrons between the atoms, as in an electride, count as an atom's unless the density has a maximum there."], "values": {"mean_charges_e": {"Mg": 1.58, "Rh": -1.63, "Ga": 0.03}, "charges_of_unlike_sites_e": {"Ga1": 0.13, "Ga2": -0.02}, "mean_basin_volumes_Å3": {"Mg": 6.4, "Rh": 25.1, "Ga": 17.7}}, "structure": {"cell": {"a": 9.483, "b": 3.807, "c": 6.889, "beta": 111.04}, "sites": [["Mg", "4i", 0.3508, 0, 0.204], ["Rh", "4i", 0.3628, 0, 0.7955], ["Ga", "2a", 0, 0, 0], ["Ga", "4i", 0.1345, 0, 0.4567]], "relaxed_in": "r²SCAN", "starting_structure": "a calculated one from the Open Quantum Materials Database"}, "ground_state": {"method": "r²SCAN", "program": "our DFT code", "energy_above_hull_meV_per_atom": 27, "magnetic_order": "none"}, "run_times": {"this_property": ["Our DFT code, r²SCAN single point with Bader charges (7 atoms, 810 k-points): 12 s on 16 vCPUs (AMD EPYC)."]}}